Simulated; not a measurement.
{"formula": "Pb(OH)I", "space_group": "Pnma", "property": "point defect", "of": {"defect": "N on O's site"}, "method": {"name": "r²SCAN supercell at one k-point, searched from several starting structures in PBEsol, corrected for its size, and set against HSE06's band edges", "program": "VASP 6.6.1, with our DFT code for the band edges and the permittivity, and pydefect 0.10.1 for the correction", "known_error": "Twenty-four acceptors' levels were 0.26 eV from measured ones on average, and mostly too deep, and localised holes were up to 0.8 eV too deep; formation energies were 0.5 eV off for Schottky and Frenkel pairs, nearly all in halides, and a like calculation of neutral oxygen vacancies was 0.8 eV off."}, "notes": ["Charges from +3 to −3 were calculated, in a supercell of 64 atoms whose images lie 11.6 Å apart. There, at one mean-value k-point, away from Γ, VASP relaxed 24 defect structures with PBEsol, and then, with r²SCAN, the best at each charge that the defect held. A relaxation stops, often at its first step in the second functional, once it is predicted to gain under 4 meV more in the first or 8 meV in the second, and that gain is counted. One that runs out of steps may have up to 50 meV left. The size correction (after Kumagai and Oba) uses a static permittivity of 16 to 40 by axis.", "The remaining notes are on the crystal's structure and ground state.", "The gap in r²SCAN is typically 20 to 30% too narrow, by our tests.", "With spin–orbit coupling a gap in r²SCAN is usually too narrow, so it needn't be nearer the real one than the gap without."], "caution": "Some of these results are doubtful; see the notes after them.", "structure": {"cell": {"a": 7.913, "b": 4.233, "c": 10.558}, "sites": [["Pb", "4c", 0.1803, 0.25, 0.0794], ["O", "4c", 0.3858, 0.25, 0.4656], ["H", "4c", 0.3145, 0.25, 0.3911], ["I", "4c", 0.4483, 0.25, 0.819]], "relaxed_in": "r²SCAN", "starting_structure": "a calculated one from the Materials Project"}, "values": {"host_band_gap_eV": 3.68, "stable_charges": [2, 1, 0, -1], "transition_levels": [{"charges": "+2/+1", "above_valence_band_eV": 0.69, "below_conduction_band_eV": 3.0}, {"charges": "+1/0", "above_valence_band_eV": 0.74, "below_conduction_band_eV": 2.94}, {"charges": "0/-1", "above_valence_band_eV": 0.89, "below_conduction_band_eV": 2.79, "kind": "hole localised at the defect"}], "formation_energy_with_fermi_level_at_valence_band_top_eV": {"+3": 2.34, "+2": 1.77, "+1": 2.46, "0": 3.2, "-1": 4.1}, "formation_energy_with_fermi_level_in_mid_gap_eV": 2.25, "growth_for_these_energies": {"chemical_potentials_from_elements_at_0_K_eV": {"N": -1.03, "O": -2.12}, "in_equilibrium_with": ["I₂ gas at 1000 K and 1 bar", "N₂ gas at 1000 K and 1 bar", "solid Pb₃O₂I₂ from the Materials Project", "solid Pb₃O₂(OH)I (structure by analogy)"]}, "unpaired_electrons": {"+2": 1, "+1": 0, "0": 1, "-1": 0}, "capture_of_a_carrier": {"charge_before": 0, "captures": "electron", "zero_phonon_line_eV": 2.79, "relaxation_energy_eV": 0.6, "mean_phonon_energy_meV": 30, "huang_rhys_factor": 20.0, "classical_barrier_to_nonradiative_capture_eV": 2.0, "emission_peak_if_radiative_eV": 2.19, "emission_width_at_300_K_eV": 0.44}}, "ground_state": {"method": "r²SCAN", "program": "our DFT code", "energy_above_hull_meV_per_atom": 0, "magnetic_order": "none"}, "notes_on_the_results": {"notes": ["Aligned by the mean electrostatic potential, HSE06's valence-band top lies 0.34 eV below r²SCAN's, and its conduction-band bottom 0.11 eV above r²SCAN's, whose gap is 3.23 eV with the supercell's settings. These values leave out spin–orbit coupling, which narrows the ground state's gap by 0.61 eV. Unless it is said below, a deep level stays put while those edges move, so its depth changes by that edge's shift.", "At the level (0/−1) the hole is localised on and around one N (one with 1 H and 3 Pb neighbours). Its energy is taken from the orbital that it empties, in the distorted cell with that orbital filled, since r²SCAN would spread it out, and moves with the valence-band top from r²SCAN to HSE06.", "At a charge of −1, it has 1 H at 1.02 Å, where O had 1 H at 0.97 Å. At a charge of +1, it has 1 H at 1.03 Å, where O had 1 H at 0.97 Å, and lies 1.5 Å off the site, and one H atom has moved 2.1 Å off its site. At a charge of +2, with one unpaired electron and 54% of the atoms' spin on one N, it has 1 H at 1.04 Å, where O had 1 H at 0.97 Å, and lies 1.7 Å off the site, and one H atom has moved 2.3 Å off its site. At a charge of 0 the defect has the localised hole. 43% of its orbital is on one N, with 21% on one Pb and 11% on one I, up to 5.5 Å away. The N's bond to H, of 1.02 Å, hardly changes, and its 3 bonds to Pb, of 2.28 to 2.33 Å, lengthen by between 0.04 and 0.12 Å.", "By these energies the crystal can't form from H₂, I₂ and O₂ at 1000 K and 1 bar (−0.71 eV for H, −1.06 eV for I and −1.10 eV for O), so the growth that needs the least of those gases is taken, whether or not it is the best.", "At a charge of 0 the defect can capture an electron from the conduction-band bottom, which frees 2.79 eV. The atoms then move, by 5.6 amu^½ Å in mass-weighted distance, and give 0.60 eV to phonons, so the emission peaks at 2.19 eV. Of that relaxation, 0.23 eV is the correction for the cell's size, mostly for the ions' polarisation beyond it. The motion and its forces are only those within the cell. By the forces that set off that motion, the phonons' mean energy is 30 meV, and so the Huang–Rhys factor is 20. That makes the band 0.32 eV wide at half its height in the cold, and 0.44 eV at 300 K. The two states' parabolas cross 2.0 eV up, which is the classical barrier to capture without light. Any error in HSE06's gap passes into these energies. Stiff modes rule the phonons' mean energy, so the Huang–Rhys factor is a lower bound. In our tests in GaN, this method's emission peaks were 0.15 to 0.9 eV too low.", "By this method a hole also traps itself in the perfect crystal, by 0.36 eV, so no more than the rest of its depth binds it to the defect.", "At a charge of +3, where it isn't stable, the last carriers may be the band's own, which only so small a cell holds near the defect. The charges +1 and 0 are stable by 0.08 eV at most, which is within this method's error, so they may not all be stable. Only the nearest neighbours are listed, so longer bonds may be left out. In such a compound of Pb, HSE06's gap may be too wide as well as too narrow, and the levels' depths err with it. The edges' error also passes into the formation energies of charged states, and of those with a shallow or localised carrier."]}, "run_times": {"this_property": ["Our DFT code, r²SCAN single point, 2 runs (16 atoms): 11 s (36 k-points) and 21 s (120 k-points) on 4 vCPUs (AMD EPYC).", "Our DFT code, HSE06 single point with band energies (16 atoms, 20 k-points, bands at 7 k-points): 1.8 min on 16 vCPUs (AMD EPYC).", "Our DFT code, r²SCAN single point with band energies (16 atoms, 72 k-points, bands at 4 k-points): 24 s on 4 vCPUs (Intel Xeon).", "Our DFT code, r²SCAN DFPT Γ-point phonons, permittivity and Born charges with their ground state (16 atoms, 36 k-points, further k-points of its own for the field's response): 91 s on 16 vCPUs (Intel Xeon).", "Our DFT code, r²SCAN DFPT Γ-point phonons with their ground state (16 atoms, 120 k-points): 77 s on 16 vCPUs (Intel Xeon).", "pydefect, finite-size charge corrections, 41 runs: 2 to 5 s each on 4 vCPUs, summing to 1.8 min.", "Its runs, timed or not, include those on the perfect crystal, and any on an element, but not those behind its hull of competing phases."]}}